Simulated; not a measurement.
{"material": "amorphous SiO₂/largely crystalline HfO₂ with an oxide layer of 75% Ta and 25% V", "family": "dipole layers between amorphous silica and largely crystalline hafnia", "design": {"dopant": "Ta", "codopant": "V", "share": 25}, "added_cations_1e14_per_cm2": {"Ta": 5.44, "V": 1.81}, "method": "Learned potentials made this structure. NEP89 quenched the two films, and PET-MAD relaxed them, and then, with every mass set to 25 u, melted the middle of the stack at 5000 K, held it at 3200 K for 4.5 ps, cooled it to 1400 K in 9 ps and then to 100 K, and relaxed it. r²SCAN at 500 eV (PAW, Γ point, dipole correction) then relaxed it for up to 12 steps, towards 0.12 eV/Å. Atoms tagged 0 stayed where the potentials put them, and those tagged 2 moved as one body. The undoped stacks' and crystalline oxides' values were calculated beforehand in the DFT code, with the same PAW files. A threshold shift is the vacuum step of a blank, which is the same stack with a layer of HfO₂, less this stack's.", "check_against_measurements": "This method missed its check: for six elements, differences between mean shifts were 0.32 V off, where 0.25 was allowed and predicting no change gives 0.44. That supports a large change's direction, and not its size. The other quantities are unchecked. No measured shift was compared for V.", "limits": "There is no silicon channel, gate metal or fixed charge, and the layer was put at the interface by hand. The potentials have no explicit long-range electrostatics. PET-MAD's energies favour large dipoles more than r²SCAN's do, so it probably exaggerates differences between layers. The slab's free faces can set its gap. The melt's height is fixed by an assumed volume for each oxide, which the added thickness mostly repeats.", "note": "This is one small glass. Its step scatters from glass to glass by 0.6 to 1.2 V, depending on the layer, so only the mean of many is a prediction. A state's shares are as the DFT code divides it among the atoms, and another division would give other shares.", "zero_of_the_shifts": "The blank only adds HfO₂ to HfO₂, which should shift nothing, yet its vacuum step lies 0.26 ± 0.05 V from that of the stack with no layer, for an unknown cause. So the zero of these shifts is unsure by about that much, and those from the blank were mostly more negative than the measured ones. This layer's mean shift is negative from the blank and positive from the stack with no layer, so the calculation doesn't show which way it moves a threshold.", "threshold_shift_of_all_cells_V": {"mean": -0.199, "standard_error": 0.051, "cells": 126, "mean_from_the_stack_with_no_layer": 0.058}, "r2SCAN": {"vacuum_step_hafnia_less_silica_eV": -0.939, "slab_gap_eV": 1.809, "highest_filled_state_shares": {"O": 0.95, "Si": 0.0, "Hf": 0.05, "Ta": 0.0, "V": 0.0}, "lowest_empty_state_shares": {"O": 0.26, "Si": 0.02, "Hf": 0.0, "Ta": 0.01, "V": 0.71}, "threshold_shift_V": -0.586, "largest_force_left_eV_per_angstrom": 0.102, "dopants": {"Ta": {"effective_coordination_number": 4.62, "oxygen_bond_angstrom": 1.913, "share_of_its_oxygens_on_Si": 0.33, "share_of_its_oxygens_on_Hf": 0.56}, "V": {"effective_coordination_number": 4.52, "oxygen_bond_angstrom": 1.782, "share_of_its_oxygens_on_Si": 0.5, "share_of_its_oxygens_on_Hf": 0.3}}, "Si_O_Si_bridges": 38, "oxygens_on_one_Si": 20, "O_O_bonds": 0}, "structure_from_the_learned_potentials": {"cell_angstrom": [10.5, 10.5, 30.0], "elements": "O Si Si O O O Si O O O O Si O Si Si O Si Si O O O Si Si O O O O O O O O O Si O O O Si Si O O O Si O O O O Si O Si O Si O O O O Si O O Si Si O O Si Si O O Si O Si O O O Hf O O Hf O O Hf O O O Hf Hf Hf O O Hf O O Hf O O Hf O O O Hf O O O O O O Hf Hf O O O O O O O O O O O Hf Hf O O O O O O Hf Hf O O Hf O O Hf Hf Hf O O O O Hf O Hf Hf Hf Ta Ta O O O O Ta Ta O O O O O Ta O O O V O V O O O O Ta O O O", "tags": "1101111001111010111110111011011110010100000000110000011001111100100100001221221122211221221112221111111221112112122212211121221222112222211112211111111111111111111111111111", "positions_angstrom": [[1.237, 0.22, 9.59], [1.606, 7.47, 10.516], [0.545, 3.571, 8.994], [6.1, 0.663, 18.827], [10.442, 4.408, 10.281], [8.845, 9.008, 14.602], [6.353, 4.53, 11.865], [4.433, 6.752, 5.407], [5.133, 9.379, 5.903], [7.941, 8.557, 11.425], [4.858, 5.543, 9.633], [8.103, 6.945, 11.343], [0.537, 7.534, 14.299], [8.955, 9.348, 7.043], [10.451, 8.902, 15.003], [5.259, 4.156, 5.463], [8.596, 3.153, 16.504], [1.347, 6.186, 14.664], [4.653, 7.729, 12.651], [3.802, 1.01, 9.937], [4.171, 7.427, 16.678], [8.358, 6.497, 8.297], [4.024, 8.868, 11.69], [6.463, 0.256, 10.63], [7.381, 2.376, 17.347], [4.256, 7.725, 7.844], [8.642, 6.579, 9.869], [5.669, 2.584, 15.193], [6.817, 6.023, 8.221], [6.656, 4.032, 10.321], [0.726, 5.011, 13.664], [6.803, 6.106, 11.845], [5.105, 0.038, 9.674], [9.848, 2.943, 8.019], [9.446, 10.3, 8.257], [8.567, 3.549, 19.729], [4.066, 5.213, 5.841], [2.219, 1.271, 10.33], [5.896, 3.523, 7.873], [5.955, 1.586, 5.948], [10.474, 4.151, 5.73], [6.244, 3.152, 6.327], [1.408, 8.662, 8.08], [2.59, 8.597, 5.84], [10.284, 9.016, 6.118], [8.441, 7.936, 7.617], [7.365, 10.062, 11.818], [0.235, 8.32, 10.133], [6.064, 0.06, 6.561], [7.864, 3.404, 6.141], [1.165, 8.214, 6.547], [2.559, 4.74, 5.393], [1.379, 4.453, 7.896], [8.516, 0.722, 12.144], [4.005, 10.28, 12.436], [1.242, 4.994, 6.345], [0.971, 6.608, 6.376], [2.491, 6.673, 9.419], [7.231, 9.219, 14.715], [0.361, 9.55, 9.015], [4.715, 9.03, 10.211], [10.134, 3.181, 12.467], [9.262, 3.897, 6.805], [3.867, 6.323, 8.634], [2.467, 8.495, 11.391], [5.434, 0.229, 8.061], [4.122, 8.143, 6.246], [9.252, 6.14, 12.252], [6.134, 4.733, 8.934], [9.126, 5.378, 7.447], [7.634, 10.082, 6.404], [3.843, 5.244, 7.44], [5.266, 5.24, 20.251], [5.552, 7.723, 22.79], [5.55, 10.446, 22.597], [7.511, 7.611, 19.102], [9.051, 7.722, 22.789], [7.303, 5.236, 24.551], [2.536, 0.428, 13.6], [0.382, 9.074, 20.343], [9.054, 10.446, 22.597], [0.3, 2.796, 24.601], [9.051, 3.943, 24.178], [5.695, 1.149, 16.77], [0.169, 2.445, 19.167], [3.8, 5.237, 24.552], [9.049, 2.472, 22.789], [0.243, 7.962, 18.428], [3.8, 8.045, 24.604], [7.301, 2.795, 24.607], [2.021, 10.241, 20.399], [0.244, 1.111, 20.957], [7.424, 3.556, 12.683], [9.052, 9.192, 24.18], [0.302, 8.044, 24.603], [0.302, 10.487, 24.554], [3.816, 5.333, 18.505], [2.061, 5.378, 20.406], [0.798, 10.166, 14.391], [7.984, 4.669, 16.268], [1.939, 3.679, 18.406], [3.77, 9.208, 20.181], [2.055, 9.021, 18.458], [0.3, 5.237, 24.552], [2.052, 3.942, 24.178], [9.274, 5.262, 20.511], [6.325, 7.833, 14.869], [3.8, 6.47, 20.946], [7.301, 10.485, 24.554], [3.929, 1.105, 20.86], [3.567, 3.975, 20.647], [9.053, 5.196, 22.594], [3.208, 2.242, 14.199], [2.052, 10.445, 22.597], [5.552, 5.197, 22.596], [5.552, 2.472, 22.791], [8.954, 8.972, 18.801], [5.552, 3.943, 24.178], [7.301, 6.608, 23.078], [7.582, 7.5, 17.01], [0.086, 8.629, 16.592], [0.448, 3.984, 20.429], [2.052, 2.471, 22.789], [7.239, 6.168, 20.782], [3.801, 2.796, 24.604], [3.801, 1.356, 23.08], [3.614, 2.466, 19.345], [7.302, 8.044, 24.606], [2.05, 5.196, 22.595], [2.051, 9.192, 24.179], [7.307, 1.109, 20.988], [7.36, 9.011, 20.734], [0.3, 6.607, 23.077], [5.552, 9.193, 24.18], [0.3, 1.356, 23.079], [2.051, 7.723, 22.787], [3.801, 10.486, 24.555], [5.843, 3.292, 19.836], [0.369, 6.43, 21.045], [5.609, 10.029, 20.484], [9.252, 6.446, 18.93], [7.3, 1.357, 23.08], [3.801, 6.608, 23.078], [9.141, 10.16, 20.471], [4.341, 7.572, 14.562], [3.902, 8.689, 18.047], [3.456, 9.142, 14.657], [2.925, 6.292, 14.254], [9.937, 3.058, 17.356], [1.875, 1.209, 11.895], [7.317, 2.175, 19.384], [8.715, 2.337, 13.135], [6.284, 5.75, 18.379], [1.264, 5.813, 16.236], [1.912, 1.288, 19.084], [6.707, 9.85, 13.274], [5.637, 8.445, 18.927], [6.659, 5.997, 16.551], [1.237, 6.237, 11.526], [3.264, 4.262, 16.07], [1.699, 2.645, 9.64], [0.075, 5.074, 12.004], [5.003, 4.233, 12.725], [2.497, 5.022, 17.433], [8.772, 2.44, 15.023], [4.43, 2.408, 17.623], [1.551, 6.334, 18.67], [6.817, 10.301, 15.818], [4.394, 3.695, 14.551], [9.048, 1.121, 19.064], [4.252, 10.213, 17.155], [5.37, 5.476, 15.189]]}, "structure_after_r2SCAN": {"cell_angstrom": [10.5, 10.5, 30.0], "elements": "O Si Si O O O Si O O O O Si O Si Si O Si Si O O O Si Si O O O O O O O O O Si O O O Si Si O O O Si O O O O Si O Si O Si O O O O Si O O Si Si O O Si Si O O Si O Si O O O Hf O O Hf O O Hf O O O Hf Hf Hf O O Hf O O Hf O O Hf O O O Hf O O O O O O Hf Hf O O O O O O O O O O O Hf Hf O O O O O O Hf Hf O O Hf O O Hf Hf Hf O O O O Hf O Hf Hf Hf Ta Ta O O O O Ta Ta O O O O O Ta O O O V O V O O O O Ta O O O", "tags": "1101111001111010111110111011011110010100000000110000011001111100100100001221221122211221221112221111111221112112122212211121221222112222211112211111111111111111111111111111", "positions_angstrom": [[1.254, 0.238, 9.578], [1.649, 7.506, 10.512], [0.545, 3.571, 8.994], [6.392, 0.948, 18.474], [10.453, 4.495, 10.221], [9.013, 9.048, 14.328], [6.508, 4.568, 11.801], [4.433, 6.752, 5.407], [5.133, 9.379, 5.903], [8.003, 8.608, 11.321], [4.856, 5.53, 9.632], [8.191, 7.002, 11.304], [0.677, 7.634, 14.026], [8.955, 9.348, 7.043], [10.612, 8.998, 14.742], [5.259, 4.156, 5.463], [8.888, 3.396, 16.166], [1.461, 6.295, 14.46], [4.824, 7.78, 12.508], [3.82, 1.049, 9.869], [4.13, 7.511, 16.459], [8.358, 6.497, 8.297], [4.108, 8.903, 11.602], [6.492, 0.299, 10.572], [7.641, 2.673, 17.0], [4.256, 7.725, 7.844], [8.704, 6.588, 9.841], [6.031, 2.66, 14.844], [6.817, 6.023, 8.221], [6.752, 4.053, 10.267], [0.77, 5.038, 13.622], [6.899, 6.151, 11.8], [5.124, 0.075, 9.652], [9.848, 2.943, 8.019], [9.446, 10.3, 8.257], [8.82, 3.901, 19.352], [4.066, 5.213, 5.841], [2.252, 1.295, 10.291], [5.896, 3.523, 7.873], [5.955, 1.586, 5.948], [10.474, 4.151, 5.73], [6.244, 3.152, 6.327], [1.408, 8.662, 8.08], [2.59, 8.597, 5.84], [10.284, 9.016, 6.118], [8.441, 7.936, 7.617], [7.447, 10.117, 11.717], [0.271, 8.354, 10.156], [6.064, 0.06, 6.561], [7.864, 3.404, 6.141], [1.165, 8.214, 6.547], [2.559, 4.74, 5.393], [1.379, 4.453, 7.896], [8.628, 0.752, 11.966], [4.137, 10.341, 12.298], [1.242, 4.994, 6.345], [0.971, 6.608, 6.376], [2.496, 6.686, 9.402], [7.425, 9.282, 14.581], [0.373, 9.565, 9.016], [4.754, 9.05, 10.112], [10.343, 3.193, 12.297], [9.262, 3.897, 6.805], [3.867, 6.323, 8.634], [2.544, 8.522, 11.363], [5.434, 0.229, 8.061], [4.122, 8.143, 6.246], [9.343, 6.232, 12.225], [6.134, 4.733, 8.934], [9.126, 5.378, 7.447], [7.634, 10.082, 6.404], [3.843, 5.244, 7.44], [5.574, 5.551, 19.897], [5.852, 8.083, 22.391], [5.851, 10.806, 22.198], [7.798, 7.925, 18.682], [9.351, 8.082, 22.39], [7.603, 5.596, 24.152], [2.71, 0.492, 13.521], [0.666, 9.438, 20.03], [9.354, 10.806, 22.198], [0.601, 3.156, 24.202], [9.351, 4.304, 23.779], [5.973, 1.313, 16.471], [0.465, 2.797, 18.823], [4.1, 5.597, 24.153], [9.35, 2.832, 22.39], [0.556, 8.274, 18.184], [4.101, 8.405, 24.205], [7.601, 3.155, 24.208], [2.305, 10.64, 19.998], [0.542, 1.467, 20.562], [7.632, 3.648, 12.576], [9.353, 9.553, 23.781], [0.602, 8.405, 24.204], [0.602, 10.847, 24.155], [4.254, 5.462, 18.186], [2.365, 5.654, 20.058], [0.918, 10.285, 14.16], [8.32, 4.897, 15.792], [2.214, 4.134, 18.19], [4.025, 9.509, 19.824], [2.283, 9.502, 18.116], [0.6, 5.597, 24.153], [2.352, 4.303, 23.779], [9.558, 5.6, 20.137], [6.468, 7.904, 14.747], [4.113, 6.793, 20.539], [7.601, 10.846, 24.155], [4.21, 1.439, 20.435], [3.887, 4.282, 20.375], [9.353, 5.556, 22.195], [3.451, 2.281, 14.136], [2.352, 10.805, 22.198], [5.852, 5.557, 22.196], [5.852, 2.832, 22.392], [9.254, 9.291, 18.444], [5.852, 4.303, 23.78], [7.601, 6.968, 22.679], [7.976, 7.757, 16.618], [0.335, 8.786, 16.317], [0.694, 4.312, 20.116], [2.352, 2.831, 22.39], [7.548, 6.513, 20.385], [4.102, 3.156, 24.205], [4.101, 1.716, 22.681], [3.933, 2.865, 18.946], [7.602, 8.404, 24.206], [2.351, 5.556, 22.196], [2.352, 9.552, 23.78], [7.595, 1.444, 20.606], [7.632, 9.341, 20.329], [0.601, 6.967, 22.678], [5.852, 9.553, 23.781], [0.6, 1.717, 22.68], [2.351, 8.083, 22.388], [4.101, 10.847, 24.156], [6.092, 3.595, 19.392], [0.675, 6.778, 20.627], [5.874, 10.326, 20.108], [9.584, 6.766, 18.55], [7.601, 1.717, 22.681], [4.101, 6.968, 22.678], [9.412, 10.493, 20.089], [4.435, 7.594, 14.392], [4.08, 8.894, 17.766], [3.536, 9.166, 14.45], [3.023, 6.369, 13.977], [10.232, 3.387, 17.013], [1.977, 1.266, 11.862], [7.615, 2.505, 19.006], [8.901, 2.368, 12.943], [6.659, 6.041, 17.963], [1.466, 6.057, 16.057], [2.215, 1.7, 18.695], [6.807, 9.912, 13.177], [5.874, 8.678, 18.56], [7.023, 6.245, 16.143], [1.322, 6.257, 11.514], [3.445, 4.488, 15.809], [1.697, 2.666, 9.639], [0.134, 5.113, 11.952], [5.132, 4.249, 12.592], [2.858, 5.406, 17.137], [9.055, 2.497, 14.799], [4.64, 2.601, 17.161], [2.095, 6.807, 18.369], [7.128, 10.405, 15.667], [4.635, 3.733, 14.416], [9.341, 1.458, 18.688], [4.548, 10.332, 16.777], [5.565, 5.596, 14.981]]}, "run_times": ["melt and quench of 2 cells with the learned potential PET-MAD, 64 runs (172 atoms): 2,149 to 5,078 s each on 4 vCPUs (AMD EPYC, Intel Xeon).", "r²SCAN relaxation, 128 runs (172 atoms): 144 to 738 s each on 16 vCPUs (AMD EPYC, Intel Xeon).", "HSE06 single point, 4 runs (172 atoms): 580 to 1,245 s each on 16 vCPUs (AMD EPYC, Intel Xeon)."]}